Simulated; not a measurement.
{"formula": "ScCo12B6", "space_group": "R-3m", "property": "Bader charges", "method": {"name": "r²SCAN, with Bader's analysis of the density", "program": "our DFT code", "known_error": "In our tests on over 100 crystals, our DFT code's and VASP's mean charges of an element differed by 0.01 e in the median, and by about 0.3 e at most, in perchlorates, where our DFT code's match a calculation with all the electrons."}, "notes": ["Sites are numbered by element in the order of the structure's list, and are given only where an element's atoms differ by 0.05 e or more.", "A Bader charge is not an oxidation state: in a salt it's usually smaller, and in an alloy it also counts how the atoms share the space.", "Our own script averages the atoms' charges, and gives any maximum of the density on a bond between two like atoms of a non-metal or metalloid to those atoms.", "Electrons between the atoms, as in an electride, count as an atom's unless the density has a maximum there.", "The remaining notes are on the crystal's structure and ground state.", "r²SCAN puts the magnetic metals Cr, Fe and Co too low in energy beside many of their compounds, so one that has been made can seem unstable, most of all where that element is among its competing phases.", "r²SCAN can give a metal moments that are too large, or that the real one lacks, and can choose the wrong order."], "caution": "The crystal's structure or ground state is in some doubt; see the notes after the results.", "structure": {"cell": {"a": 9.304, "c": 7.289}, "sites": [["Sc", "3a", 0, 0, 0], ["Co", "18g", 0.3685, 0, 0.5], ["Co", "18h", 0.0896, 0.9104, 0.3628], ["B", "18h", 0.151, 0.849, 0.6161]], "relaxed_in": "r²SCAN", "starting_structure": "a calculated one from the Alexandria database"}, "values": {"mean_charges_e": {"Sc": 1.74, "Co": 0.03, "B": -0.36}, "charges_of_unlike_sites_e": {"Co1": -0.05, "Co2": 0.12}, "mean_basin_volumes_Å3": {"Sc": 11.5, "Co": 10.3, "B": 7.8}}, "ground_state": {"method": "r²SCAN", "program": "our DFT code", "energy_above_hull_meV_per_atom": 66, "magnetic_order": "ferromagnetic", "kind_of_order_is_decided_in_this_method": false}, "notes_on_the_results": {"notes": ["The remaining notes are on the crystal's structure and ground state.", "The magnetic order is undecided, since the lowest states are too close to rank with confidence."]}, "run_times": {"this_property": ["Our DFT code, r²SCAN single point with Bader charges (19 atoms, 1,024 k-points, spin-polarised): 2.4 min on 16 vCPUs (Intel Xeon)."]}}